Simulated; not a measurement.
{"step": "MoI* + H* → Mo* + HI*", "face": "tetragonal MoSi₂(112)", "about": "Part of a network of reactions for the thermal atomic layer deposition of MoSi2 on itself. The slab was cut from the crystal at rev-vdW-DF2's lattice (a = 3.215, c = 7.867 Å), and is 8.3 Å thick, with its lowest 57% of atoms held and Si outermost. In rev-vdW-DF2 it had the lowest surface energy of 19 endings of 9 low-index faces that aren't polar, each in its smallest cell, at chemical potentials midway between those of the film's equilibria with its two neighbouring solids. In rev-vdW-DF2's tests of this slab with Cl, CO and an adatom, a finer k-mesh than the energies' moved an energy of adsorption by up to 0.02 eV (1.8%), a wider cell (where the site was the same) by 0.03 eV (2.3%), and more held layers by 0.09 eV (7.4%), where the percentages are of those energies' mean size. Its outer atoms shift off their symmetric places, in patterns that lie within 0.02 eV a cell of one another. The film is taken to be this form of the crystal, though it may grow in another, or be amorphous.", "method": "Plane-wave PAW DFT in our DFT code. rev-vdW-DF2 made the structures and vibrations, from starts that learned potentials proposed, and r²SCAN+rVV10, optB88-vdW and RPBE are single points on those structures. optB88-vdW is close kin to rev-vdW-DF2, so their agreement shows little, and RPBE has no dispersion, so it binds large fragments too weakly. A star marks what is adsorbed. Each fragment is alone in its cell on a clean face, where a film that grows is crowded and rough. Energies are electronic, with no zero-point energy unless they say so. The slab is Mo24Si60, with its lowest 48 atoms held, in a cell of 1.24 nm² by 25 Å, with a dipole correction. Its k-mesh is 2×2 shifted for structures and 3×3 for energies, which are extrapolated from a Gaussian smearing of 0.2 eV. Each energy had a search for lower electronic states. rev-vdW-DF2's also tested for a magnet, and the other methods have spin only where it found one. Wavenumbers are with the slab held still, so by the reduced mass the stretch of a bond to one of its atoms is too low, by up to about half where that atom is much the lighter. Reactants and products are each at their lowest found, and apart, from runs that aren't among those timed here. Atoms count as bonded within 1.22 times the sum of their covalent radii plus 0.1 Å, and hollows of different stacking aren't told apart.", "search": "The learned potential PET-MAD began 18 scans and 40 guesses with the bonds half made, and refined the lowest, which it also tried at 24 other places. Another learned potential climbed from 32 copies of the lowest tops. DFT tried 3 of the lowest paths, and a lower one may exist. Moves between sites and conformers are taken to be faster than the step. One calculator jumped between all these structures, which is the likely cause of any warning on its trajectory's energy.", "known_errors": ["Against 15 barriers of small molecules on Ru, Rh, Ir and NiAl, derived from measurements (three are those of functionals that match molecular beams, one of them RPBE), the mean absolute error was 0.41 eV (46% of the mean size) in rev-vdW-DF2, 0.50 (55%) in r²SCAN+rVV10, 0.35 (39%) in optB88-vdW and 0.16 (18%) in RPBE. On average rev-vdW-DF2 put the 7 from the gas 0.56 eV (77%) too low, the 5 splittings on the surface 0.29 eV (31%) too low and the 3 recombinations 0.28 eV (22%) too high. In rev-vdW-DF2, 29 differences between them of over 0.2 eV (0.87 on average) were 58% off, and 86% had the right sign. So rev-vdW-DF2 missed our pass mark (0.2 eV and 25%, with differences under 50% off and 85% right in sign). RPBE met it. Trends between faces are barely tested. No measured case had a halogen, a precursor or a large ligand, or was on Mo or a silicide.", "In all 26 whole reactions that were checked against tabulated enthalpies (of metal halides, carbonyls and RuO₄), all four methods put the way from the gaseous precursor to the film too far uphill, by a mean 1.6 to 1.9 eV a molecule (47% to 57% of the mean size). Their spread doesn't show this error, and how it's shared among the steps is unknown.", "A random 162 steps were searched again on PET-MAD alone, about three times as hard and from another seed. In rev-vdW-DF2 its top was over 0.1 eV lower (about 14% of a typical barrier) in 24, and that much higher in 11. Only 10 of the lower ones were converged saddles that lead to the products, and those were at most 0.5 eV lower.", "As a test of the program alone, VASP made r²SCAN+rVV10 single points on the same structures for 1099 steps of smaller fragments without spin. Its barriers differed from our DFT code's by a mean 0.004 eV (0.6% of their mean size), and by at most 0.03."], "outcome": "The top is a saddle that was converged on DFT's forces, with a negative curvature along its mode. DFT relaxations from its two sides gave the structures before and after it. Those could stop at 0.05 eV/Å, so either may be a shelf and no true minimum.", "top_above_the_reactants_eV": {"rev-vdW-DF2": 2.52, "r²SCAN+rVV10": 2.73, "optB88-vdW": 2.57, "RPBE": 2.61, "range": "0.21 eV, 8% of their mean size (0.21 eV without RPBE)"}, "reaction_energy_eV": {"rev-vdW-DF2": 2.51, "r²SCAN+rVV10": 2.74, "optB88-vdW": 2.55, "RPBE": 2.55, "range": "0.23 eV, 9% of their mean size (0.23 eV without RPBE)", "signs": "agree"}, "rates": {"about": "By transition-state theory, at kT/h over the highest in free energy of the top and the two sides, with no tunnelling, diffusion or count of equivalent paths. Where two fragments meet, a constant is per site, and is to be multiplied by both coverages. The adsorbate's atoms vibrate harmonically on a rigid slab, with imaginary modes and those under 50 cm⁻¹ raised to that, which understates the entropy of what is loosely bound.", "°C": [200, 300, 400], "forward": {"rev-vdW-DF2_zero_point_change_to_the_top_eV": -0.1, "rev-vdW-DF2_prefactor_over_the_top_at_300_°C_per_s": "4.9e+12", "log10_rate_constant_per_s": {"rev-vdW-DF2": [-13.2, -8.6, -5.4], "r²SCAN+rVV10": [-15.4, -10.5, -7.0], "optB88-vdW": [-13.7, -9.1, -5.8], "RPBE": [-14.1, -9.4, -6.1], "range": [2.2, 1.9, 1.6], "range_without_RPBE": [2.2, 1.9, 1.6]}}, "backward": {"rev-vdW-DF2_zero_point_change_to_the_top_eV": -0.06, "rev-vdW-DF2_prefactor_over_the_top_at_300_°C_per_s": "6.4e+11", "log10_rate_constant_per_s": {"rev-vdW-DF2": [12.4, 12.3, 12.2], "r²SCAN+rVV10": [12.5, 12.4, 12.3], "optB88-vdW": [12.1, 12.1, 12.0], "RPBE": [11.7, 11.7, 11.7], "range": [0.8, 0.7, 0.6], "range_without_RPBE": [0.4, 0.3, 0.3]}}}, "in_rev-vdW-DF2": {"apart": {"MoI*": "Mo to 2 Mo and 5 Si", "H*": "H to 1 Si", "Mo*": "Mo to 2 Mo and 5 Si", "HI*": "no bond to the slab"}, "along_the_path": {"before": {"eV_against_the_top_on_the_structures_mesh": -1.85, "parting_Mo1–I2_Å": 2.62, "forming_I2–H3_Å": 5.92, "bonded": "Mo to 2 Mo and 5 Si; H to 1 Si"}, "top": {"eV_against_the_top_on_the_structures_mesh": 0.0, "parting_Mo1–I2_Å": 4.75, "forming_I2–H3_Å": 1.82, "bonded": "Mo to 2 Mo and 5 Si; H to 1 Si"}, "after": {"eV_against_the_top_on_the_structures_mesh": -0.02, "parting_Mo1–I2_Å": 5.56, "forming_I2–H3_Å": 1.72, "bonded": "Mo to 2 Mo and 5 Si"}}, "at_the_top": {"bonds_to_the_slab_Å": {"Mo1–Si(s)": [2.46, 2.47, 2.47, 2.48, 2.51], "Mo1–Mo(s)": [3.15, 3.25], "H3–Si(s)": [1.9]}, "own_bonds_Å": {"I2–H3": 1.82}, "bader_charge_e": -0.2, "bader_charges_e": {"Mo1": 0.08, "I2": -0.2, "H3": -0.07}, "work_function_eV": {"clean": 4.58, "with_it": 4.73}, "d_band_centre_of_the_bonded_atoms_when_clean_eV": -0.28, "largest_move_of_a_slab_atom_Å": 0.37, "wavenumbers_cm-1": "47i 17 40 163 181 208 437 512 724", "structure_Å": "Mo1 0.00 0.00 0.71; I2 2.58 -3.40 2.81; H3 2.44 -4.09 1.14; Si(s) 0.09 0.00 -1.77; Mo(s) 2.54 -0.79 -1.16; Mo(s) -0.70 2.45 -1.15; Si(s) -1.55 -1.57 -0.50; Si(s) 1.67 1.50 -0.32; Si(s) 0.83 -2.24 0.08; Si(s) -2.23 0.83 0.11; Si(s) 1.73 -4.82 -0.47"}}, "run_times": ["a search for a fragment's poses with the learned potential PET-MAD (86 atoms): 214 s on 16 vCPUs (AMD EPYC).", "a search for a step's saddles with the learned potential PET-MAD (87 atoms): 1,417 s on 16 vCPUs (AMD EPYC).", "rev-vdW-DF2 search for a saddle and its ends in our DFT code, with the learned potential PET-MAD choosing the steps, 2 runs (87 atoms): 732 to 764 s each on 16 vCPUs (AMD EPYC).", "rev-vdW-DF2 relaxation of a slab in our DFT code (84 atoms): 23 s on 16 vCPUs (AMD EPYC).", "rev-vdW-DF2 single point on a slab in our DFT code, with a search for lower electronic states, 3 runs (84 to 87 atoms): 16 to 336 s each on 16 vCPUs (AMD EPYC).", "r²SCAN+rVV10 single point on a slab in our DFT code, with a search for lower electronic states, 2 runs (84 to 87 atoms): 92 to 134 s each on 16 vCPUs (AMD EPYC).", "optB88-vdW single point on a slab in our DFT code, with a search for lower electronic states, 2 runs (84 to 87 atoms): 29 to 52 s each on 16 vCPUs (AMD EPYC).", "RPBE single point on a slab in our DFT code, with a search for lower electronic states, 2 runs (84 to 87 atoms): 41 to 47 s each on 16 vCPUs (AMD EPYC).", "searches for saddles and their ends with a learned potential, and not DFT (87 atoms): 11 s on one shared H100.", "rev-vdW-DF2 force constants of an adsorbate by finite differences in our DFT code (87 atoms): 301 s on 16 vCPUs (AMD EPYC)."]}